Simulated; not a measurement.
{"formula": "KCN4HO5", "space_group": "Cc", "property": "refractive index and optical absorption", "method": {"name": "r²SCAN by independent particles, moved to HSE06's gap, without excitons, local fields, phonons or spin–orbit coupling", "program": "dft", "known_error": "In our tests on 54 crystals with direct gaps over 1.2 eV, it missed the refractive index measured below the gap by 3% on average, while Abbe numbers were about a quarter too high, and absorption near the edge was often only half the measured."}, "notes": ["Local fields, which are strong in a molecule or a molecular ion, would lower the index most along its bonds, and can halve the birefringence, though they hardly changed a carbonate's.", "Coordinates of k are in the reciprocal axes of the conventional cell.", "The remaining notes are on the crystal's structure and ground state.", "The gap in r²SCAN is typically 20 to 30% too narrow, by our tests."], "structure": {"cell": {"a": 13.705, "b": 6.079, "c": 9.64, "beta": 133.41}, "sites": [["K", "4a", 0, 0.0496, 0], ["C", "4a", 0.2174, 0.2149, 0.9325], ["N", "4a", 0.1828, 0.4701, 0.2699], ["N", "4a", 0.2685, 0.3968, 0.919], ["N", "4a", 0.3263, 0.1106, 0.6434], ["N", "4a", 0.3312, 0.0913, 0.0862], ["H", "4a", 0.4238, 0.124, 0.136], ["O", "4a", 0.0635, 0.4861, 0.6292], ["O", "4a", 0.1021, 0.1576, 0.843], ["O", "4a", 0.2231, 0.1712, 0.599], ["O", "4a", 0.2334, 0.2933, 0.278], ["O", "4a", 0.4315, 0.2152, 0.7423]], "relaxed_in": "r²SCAN", "starting_structure": "a calculated one from the Materials Cloud three-dimensional crystals database, as copied in the data set Massive Atomic Diversity"}, "values": {"refractive_index_at_long_wavelengths": 1.7, "electronic_permittivity": 2.89, "refractive_index_at_589_nm": 1.74, "refractive_index_at_589_nm_by_polarisation": {"along c": 1.54, "perpendicular to the bc plane": 1.83, "along b": 1.83}, "birefringence_at_long_wavelengths": 0.274, "birefringence_at_589_nm": 0.291, "abbe_number": 23, "onset_of_direct_absorption_at_1_per_μm_eV": 4.54, "onset_above_band_gap_eV": 0.03, "onset_of_direct_absorption_at_10_per_μm_eV": 4.58, "direct_absorption_at_589_nm_per_μm": 0, "efficiency_of_an_ideal_solar_cell_0.5_μm_thick_by_direct_absorption_percent": 0.0}, "ground_state": {"method": "r²SCAN", "program": "dft", "energy_above_hull_meV_per_atom": 408, "magnetic_order": "none"}, "notes_on_the_results": {"notes": ["Every transition is moved up by 1.18 eV, which makes the least direct gap 4.54 eV, as in HSE06. The band gap in HSE06 is 4.51 eV, and without phonons nothing is absorbed between the two.", "The transition across r²SCAN's least direct gap, at a point near k = (0.15, 0, −0.38), is weak: its Kane energy 2|p|²/m is 0.06 eV, as a mean over polarisations. No transition at that point up to 3.0 eV higher has a mean Kane energy of 1 eV. But absorption is strong just above that gap, so the transition across the least direct gap doesn't describe the edge.", "Some polarisation reaches 1 per μm at 4.54 eV, and at 4.69 eV all of them do, a spread of 0.15 eV. The first polarisation lies along b and the last at 19° from a, 90° apart.", "Up to 12 eV, the mean ε₂, smoothed by 0.1 eV, has 6 peaks, of which the lowest in energy and the most prominent are 3.9 at 5.1 eV, 3.6 at 6.0 eV, 0.85 at 8.7 eV and 1.6 at 9.6 eV.", "The onsets share the error of HSE06's gap. In our tests on crystals other than halides to which it gave 4 to 6 eV, HSE06 missed 14 measured band gaps by 0.4 eV on average, nearly always too narrow, and 28 edges of absorption by as much, either way."]}, "run_times": {"this_property": ["HSE06 single point with band energies (24 atoms, 18 k-points, bands at 6 k-points): 36 s on 16 vCPUs (Intel Xeon).", "r²SCAN single point with independent-particle optics (24 atoms, 60 k-points, 30-point k-mesh for the optics, 130 bands, k·p interpolation between the k-points): 61 s on 4 vCPUs (AMD EPYC).", "r²SCAN single point with independent-particle optics (24 atoms, 60 k-points, 1 k-point for the optics, 37 empty bands): 39 s on 4 vCPUs (AMD EPYC).", "Together these used 16 vCPU-minutes."]}}